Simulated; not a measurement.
{"formula": "La2Rh5SnB2", "space_group": "P4/mbm", "property": "optical response and colour of a metal", "method": {"name": "r²SCAN", "program": "dft", "known_error": "In our tests on 21 metals, its reflectance near 633 nm missed the measured one by 4 percentage points in the median, but by 19 to 28 in copper, TiN and AuAl₂, and in an earlier test by 38 in VN."}, "notes": ["The spectrum is that of independent particles, without local fields or spin–orbit coupling. The free electrons' damping isn't calculated, but taken as 0.1 eV. The transitions between bands are smeared by 0.1 eV, and their lifetimes, which would smooth peaks and dips, are left out.", "A reflectance is a flat surface's at normal incidence, and the colour is that of its mirror reflection in daylight. They and ε are means over polarisations. The film is free-standing and has that mean ε, and the sunlight is AM1.5G. The sphere is far smaller than the wavelength, and a value for a range is a mean over photon energy. The dip is the lowest clear local minimum from 390 to 750 nm, and its place is only rough.", "r²SCAN misplaces the f levels of La, so the transitions from or to them are unreliable.", "The lowest plasmon is taken as the first energy at which ε₁ rises through zero with an ε₂ under 2, or under 5 if that zero is sharp. The strongest peak of energy loss can lie far higher. Over 8 eV ε₁ often grazes zero, so the plasmon can be many eV wide, and another zero could have counted. Its energy hasn't been tested against measurement."], "structure": {"cell": {"a": 9.805, "c": 3.293}, "sites": [["La", "4g", 0.1773, 0.6773, 0], ["Rh", "2c", 0, 0.5, 0.5], ["Rh", "8j", 0.0702, 0.2303, 0.5], ["Sn", "2a", 0, 0, 0], ["B", "4g", 0.3813, 0.8813, 0]], "relaxed_in": "r²SCAN", "starting_structure": "a calculated one from the Alexandria database"}, "values": {"unscreened_plasma_energy_of_free_electrons_eV": 4.09, "least_unscreened_plasma_energy_over_polarisations_eV": 3.05, "polarisation_of_plasmon_and_onset": "along c", "lowest_plasmon_eV": 12.74, "interband_onset_eV": null, "reflectance_percent": {"450 nm": 44, "550 nm": 45, "633 nm": 42, "650 nm": 42}, "permittivity_at_633_nm": {"ε1": 9.7, "ε2": 15}, "dip_in_reflectance": {"wavelength_nm": 690, "reflectance_percent": 41}, "interband_ε2": {"0.5 eV": 44, "0.75 eV": 20, "1 eV": 15, "1.25 eV": 13, "1.5 eV": 13, "2 eV": 15, "3 eV": 15, "5 eV": 14}, "colour_CIELAB": {"L*": 72, "a*": -1, "b*": 0, "C*": 1}, "sunlight_absorbed_by_an_opaque_piece_percent": 51, "daylight_through_a_10_nm_film_percent": 28, "width_of_hyperbolic_range_eV": 0.0, "absorption_of_a_small_sphere_in_water_um2_per_um3": {"400 to 700 nm": 11, "700 to 1350 nm": 7.8}, "mean_interband_ε2_from_800_to_2500_nm": 18}, "ground_state": {"method": "r²SCAN", "program": "dft", "energy_above_hull_meV_per_atom": 50, "magnetic_order": "none"}, "notes_on_the_results": {"notes": ["The free electrons' plasma energy is 4.09 eV (3.1 across c and 5.6 along c). The plasmon is given for light polarised along c, where the crystal conducts best. That polarisation's ε₁ first rises through zero at 1.49 eV, but with an ε₂ of 9.1 that is too damped to count as a plasmon. The lowest zero that is sharp, or has little loss, is the plasmon at 12.74 eV.", "Up to 8 eV, the mean ε₂ of the transitions between bands has a local peak of 16 at 2.2 eV. For light polarised along c, the ε₂ of the transitions between bands is already over 1 at 0.3 eV, the lowest energy that is looked at, so no onset is given. A clear window, in which it stays under 1 just above the plasmon, is looked for only where the plasmon lies under 5 eV.", "At 633 nm, by axis, ε is 10 + 17i across c and 8.2 + 9.1i along c. Depending on the polarisation, it reflects 46% across c and 35% along c, a contrast of 11 points.", "The absorption of a small sphere of it in water has no strong, clear peak between 0.5 and 5 eV, but rises to 36 μm² per μm³ by 5 eV. The sphere's plasmon needs ε₁ near −3.5 and a small ε₂.", "From 1.03 eV to 1.48 eV, ε₁ is negative for one polarisation and positive for another, and that is the widest of several such stretches. But to count as hyperbolic it has to be larger in size than ε₂ in both, and no such range is 0.05 eV wide. Within that stretch it comes nearest at 1.30 eV, where ε is 7.1 + 15i across c and −5.0 + 11i along c."]}, "run_times": {"this_property": ["r²SCAN single point with independent-particle optics (20 atoms, 224 k-points, 112-point k-mesh for the optics, 326 bands, k·p interpolation between the k-points): 6.8 min on 4 vCPUs (Intel Xeon)."]}}